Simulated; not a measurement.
{"film": "amorphous In–Ga–Zn oxide (In:Ga:Zn = 3:1:2)", "defect": "one H in an oxygen vacancy", "method": "Plane-wave PAW DFT in VASP 6.6.1, with the potentials In_d, Ga_d_GW, Zn, O and H, at 450 eV, in a periodic amorphous cell of about 72 metal atoms, made self-consistent at the one k-point (¼, ¼, ¼). Each run begins with a rough one in PBEsol, which in a charged cell gives a BRMIX warning, as it starts from neutral atoms. Every run is a single point at a structure that r²SCAN relaxed in our DFT code, in a cell that a learned potential had quenched. A defect's structure is a minimum from a search about one site. It needn't be the lowest there, nor its charge the stable one. The cell has one defect for about 100 O, and a uniform background cancels any charge. Its O are matched to the perfect film's by the least movement, which also names any vacant site, and a distance from the defect is from the nearest of that site and its H. r²SCAN and LAK are meta-GGAs, and HSE06 is a screened hybrid. A quadrupole coupling, as NMR sees it, is C_Q = eQV_zz/h, where V_zz is the largest principal value in size of the electric field gradient at the nucleus, with the atoms at rest and no spin. η is that tensor's asymmetry, from 0 to 1, and near 1 the sign of C_Q means little. Q is 2.85783 for ²H, −25.58 for ¹⁷O, 772 for ¹¹⁵In, 107 for ⁷¹Ga and 122 for ⁶⁷Zn, in mb (Pyykkö, Mol. Phys. 116, 1328, 2018), the last good to 8%. The cores are frozen, so their polarisation is left out. The atoms described are any H, any hydroxyl's O, the nearest metal to any H on metal and, where electrons are trapped, the nearby metal or pair of metals whose spheres gain most s electrons in r²SCAN. Beside an H, those must also match the metals that hold the electrons in our DFT code. If that leaves no O or no metal, the most changed one is added, which is that within 4 Å whose 1s level the defect moves most, up or down. In, Ga and Zn count as bonded to O within 2.65, 2.35 and 2.5 Å, and to H within 2.45, 2.2 and 2.25, and H to O within 1.3.", "film's_making": "The film is modelled by 7 cubic, periodic and stoichiometric cells of 168 atoms, with no surface and no hydrogen of their own. A learned potential cooled each from a melt, at 10 K/ps from 1,900 to 700 K, at no pressure. 1 more of this film's cells was dropped for beginning to crystallise. r²SCAN relaxed the cells to zero pressure, though a cube keeps a shear stress of about 1 GPa, and aged them: it put a vacancy (neutral, and +2) or a proton at each O, or a hydride beside each metal atom, relaxed, undid that and relaxed again, and kept any form that was over 0.04 eV lower with no O–O or metal–metal bond. A wider search can still find lower ones. A sputtered or ALD film isn't made so, and its structure may differ.", "known_errors": "Against PySCF's r²SCAN with all electrons in 11 small molecules, the gradients at In, Ga and Zn were on average 10 to 12% too small with the usual potentials, and 2 to 4% with semicore ones, which free the next s and p shells. With either they were about 4% too small at O, and 3% too large at H. In four cells of amorphous InGaZnO₄, semicore potentials raised In's by 10%, Ga's by 9% and Zn's by 4%. No value here is corrected for that. In five defects' cells with the usual potentials, a cutoff of 600 eV or four k-points moved an element's in r²SCAN by under 1% on average. No larger cell was tried, and no second code has repeated a film.", "lab_check": "Against seven measured couplings of Zn, Ga and O in crystalline oxides and hydroxides, r²SCAN's median miss was 20%, which misses our bar of 15%, LAK's 20% and HSE06's 18%. r²SCAN's were 20 to 26% too small at three Ga, 43% at the one Zn, and up to 17% too large at three O. With semicore potentials, which we tried afterwards, its median miss was 18%. We found none at In or H, or in a film.", "series": "Quadrupole couplings: single H atoms in oxygen vacancies in amorphous In–Ga–Zn oxide (In:Ga:Zn = 3:1:2)", "cell": {"name": "cell 5, site 79", "atoms_with_no_defect": "In36 Ga12 Zn24 O96", "side_Å": 13.01, "film's_density_g/cm³": 6.19}, "charge": "−1", "hydrogen_is": "H on metal", "metals_about_the_vacant_site_in_the_perfect_film": "InZn3", "atoms_within_4_Å_of_the_defect_or_described_below,_by_their_numbers_in_this_cell,_xyz_in_Å": "the vacant site: -1.07 0.00 0.82; H 167: 0.00 0.00 0.00; Zn 65: -1.40 -0.78 -0.69; Zn 61: 0.31 1.11 1.55; In 8: -2.67 0.91 1.57; Zn 62: 2.03 0.02 -0.30; Zn 69: -0.94 -1.50 2.24; O 159: -1.11 -2.50 0.33; O 148: 1.47 0.92 -1.91; O 147: 0.77 -0.57 2.73; O 110: 2.07 -1.86 0.26; O 132: 0.08 2.79 0.60; O 137: -2.87 0.25 -1.46; O 161: -0.62 -1.67 -2.33; O 74: 2.40 1.41 1.07; O 83: -0.55 1.63 3.30; In 11: 0.68 -2.82 -1.02; O 143: -2.62 -1.37 3.25; O 154: -2.91 2.89 0.73; In 20: 0.72 -0.21 -3.42; O 139: -4.63 0.26 0.96; Ga 45: -1.41 3.42 -0.17; Ga 41: -4.46 -0.35 -0.78; O 158: -1.52 2.90 -1.94; O 153: 0.08 -3.22 2.56; In 2: 2.12 -2.23 2.32; O 135: 2.02 -2.07 -2.72; In 24: 2.04 3.40 0.33; Ga 36: 0.72 0.55 4.34", "about_this_form": ["A wider search in r²SCAN has since found a lower form at this site and charge.", "In r²SCAN this form's highest filled level lies over the conduction edge or within 0.3 eV of it, so in a larger cell the band may take its electrons.", "Its H is bonded as at charge +1, and metals nearby trap the two further electrons. Except in Ga-rich films with no In, such forms nearly always lie over their site's form at +1 in HSE06, even with the Fermi level at the conduction edge."], "nuclei": [{"nucleus": "²H of atom 167", "is": "an H on metal", "neighbours_(and_how_many_O_each_metal_has)": "Zn at 1.75 Å (3 O), Zn at 1.94 Å (4 O), Zn at 2.05 Å (4 O); nearest O at 2.58 and 2.76 Å", "C_Q_MHz": {"r²SCAN": 0.042, "LAK": 0.043, "HSE06": 0.045}, "η": {"r²SCAN": 0.51, "LAK": 0.52, "HSE06": 0.51}}, {"nucleus": "¹⁷O of atom 159", "is": "the most changed O within 4 Å", "neighbours_(and_how_many_O_each_metal_has)": "Zn at 2.03 Å (3 O), In at 2.15 Å (5 O), Zn at 2.16 Å (4 O), In at 2.26 Å (5 O)", "from_the_defect_Å": 2.55, "in_the_perfect_film": "Zn at 2.02 Å (4 O), In at 2.10 Å (5 O), In at 2.17 Å (5 O), Zn at 2.39 Å (5 O)", "moved_from_there_Å": 0.35, "in_the_perfect_film_in_r²SCAN": {"C_Q_MHz": 4.36, "η": 0.75}, "C_Q_MHz": {"r²SCAN": 4.75, "LAK": 4.48, "HSE06": 4.94}, "η": {"r²SCAN": 0.26, "LAK": 0.23, "HSE06": 0.32}}, {"nucleus": "⁶⁷Zn of atom 65", "is": "the nearest metal to an H on metal", "neighbours": "O at 1.95, 2.02 and 2.03 Å; H at 1.75 Å; nearest metal In at 2.93 Å", "from_the_defect_Å": 1.74, "in_the_perfect_film": "O at 1.96, 1.97, 2.00 and 2.02 Å; nearest metal Ga at 2.91 Å", "moved_from_there_Å": 0.36, "in_the_perfect_film_in_r²SCAN": {"C_Q_MHz": 32.1, "η": 0.09}, "C_Q_MHz": {"r²SCAN": -15.4, "LAK": -15.5, "HSE06": -16.0}, "η": {"r²SCAN": 0.83, "LAK": 0.85, "HSE06": 0.82}}, {"nucleus": "¹¹⁵In of atom 8", "is": "a metal with a share of the trapped electrons", "neighbours": "O at 2.15, 2.17 and 2.41 Å; nearest metal Zn at 2.99 Å", "from_the_defect_Å": 1.99, "in_the_perfect_film": "O at 2.09, 2.10, 2.11, 2.18 and 2.34 Å; nearest metal In at 3.04 Å", "moved_from_there_Å": 0.18, "s_electrons_gained_in_r²SCAN": 0.25, "in_the_perfect_film_in_r²SCAN": {"C_Q_MHz": 172, "η": 0.9}, "C_Q_MHz": {"r²SCAN": 271, "LAK": 276, "HSE06": 289}, "η": {"r²SCAN": 0.87, "LAK": 0.98, "HSE06": 0.96}}], "other_atoms_within_4_Å": {"columns": "the atom (and its neighbours), its distance from the defect in Å, C_Q in MHz in the perfect film in r²SCAN, the same here in r²SCAN, LAK and HSE06, and η here in r²SCAN", "rows": ["Zn 61 (4 O and 1 H, was 6 O) 1.92 14.7 24.3 24.6 24.2 0.52", "Zn 62 (4 O and 1 H, was 4 O) 2.05 26.8 21.1 21.3 21.3 0.82", "Zn 69 (4 O, was 5 O) 2.07 -18.2 -15.6 -15.9 -16.1 0.87", "O 148 (InGaZn) 2.58 4.45 4.12 3.83 4.26 0.48", "O 147 (InGaZn2) 2.72 2.71 2.33 2.16 2.46 0.27", "O 110 (In2Zn) 2.80 5.47 4.96 4.70 5.16 0.29", "O 132 (InGaZn) 2.86 5.38 5.55 5.09 5.75 0.48", "O 137 (InGaZn) 2.91 5.61 5.87 5.46 6.10 0.15", "O 161 (In3Zn) 2.94 1.60 2.51 2.41 2.58 0.40", "O 74 (In2Zn2) 2.98 3.37 3.11 2.90 3.33 0.76", "O 83 (InGaZn, was In3Zn) 3.02 -3.08 3.80 3.58 3.89 0.66", "In 11 (5 O) 3.07 -139 152 149 159 0.67", "O 143 (In2Zn) 3.19 4.49 5.48 5.10 5.87 0.34", "O 154 (In2Ga) 3.43 4.62 4.59 4.15 4.80 0.31", "In 20 (6 O) 3.51 -283 -340 -339 -358 0.58", "O 139 (In2Ga) 3.56 5.63 5.08 4.60 5.29 0.84", "Ga 45 (4 O) 3.57 15.5 15.5 15.5 16.3 0.44", "Ga 41 (4 O) 3.76 -9.4 -7.2 -7.2 -7.5 0.78", "O 158 (In2Ga) 3.80 4.69 4.70 4.25 4.99 0.45", "O 153 (In2GaZn) 3.84 2.96 2.87 2.70 3.06 0.27", "In 2 (6 O) 3.85 210 176 174 186 0.44", "O 135 (In2Ga2) 3.97 3.45 3.78 3.68 3.83 0.45", "In 24 (5 O) 3.98 270 254 251 270 0.23", "Ga 36 (5 O, was 4 O) 3.99 23.9 21.8 21.9 22.3 0.44"]}, "run_times": ["r²SCAN ground state, with core levels and field gradients, in VASP, 2 runs (168 atoms): 619 to 627 s each on 16 vCPUs (AMD EPYC).", "LAK ground state, with core levels and field gradients, in VASP (168 atoms): 987 s on 16 vCPUs (Intel Xeon).", "HSE06 ground state, with core levels and field gradients, in VASP (168 atoms): 3,284 s on 16 vCPUs (AMD EPYC)."]}